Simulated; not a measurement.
{"formula": "LaP", "space_group": "Fm-3m", "property": "an insulator's quasiparticle gap, as photoemission measures it", "method": {"name": "G₀W₀, starting from the crystal as relaxed in r²SCAN", "program": "dft", "settings": {"start": "PBE"}, "in_general": "One step of many-body perturbation theory corrects a starting functional's band edges for screened exchange and correlation. Excitons, phonons and spin–orbit coupling, which usually lower absorption edges, are left out. Started from r²SCAN it averaged 0.1 eV above 24 simple solids' measured gaps, and started from HSE06 0.3, scattering by 0.2. From r²SCAN, shallow filled d levels left gaps too narrow, by 1.4 eV in CuCl and 0.5 in ZnO, probably partly because our basis is incomplete. The DFT code calculates the quasiparticle levels. Our own scripts extrapolate them in plane waves and k-points, interpolate the corrections onto the crystal's denser bands, and for heavy atoms may estimate spin–orbit coupling from its effect in r²SCAN."}, "structure": {"cell": {"a": 6.071}, "sites": [["La", "4a", 0, 0, 0], ["P", "4b", 0.5, 0.5, 0.5]], "relaxed_in": "r²SCAN", "starting_structure": "a measured one from the Crystallography Open Database"}, "values": {"band_gap_by_G₀W₀_from_PBE_in_eV": null, "least_direct_gap_by_G₀W₀_from_PBE_in_eV": null, "excess_of_the_least_direct_gap_over_the_band_gap_by_G₀W₀_from_PBE_in_eV": null}, "notes_on_the_results": {"notes": ["G₀W₀ from PBE: no result, since PBE leaves this crystal with no gap, or one under 0.1 eV, and so would screen it as a metal."]}, "run_times": {"this_calculation": ["PBE ground state for G₀W₀, unfinished (2 atoms, 128 k-points): 2 s on 4 vCPUs (AMD EPYC)."]}}